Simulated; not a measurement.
{"formula": "Pd3InSn2", "space_group": "Cmcm", "property": "Mössbauer parameters", "of": {"nucleus": "119Sn"}, "method": {"name": "r²SCAN", "program": "dft", "known_error": "In our tests its isomer shifts missed 27 measured ones by 0.12 mm/s on average, and its splittings were typically a quarter off, and too large for tin(II)."}, "notes": ["The parameters are for atoms at rest. Velocities are for the γ ray of 23.87 keV. The splitting has the sign of eQVzz, for the excited level's tabulated quadrupole moment Q of −132 mb (Stone, IAEA, INDC(NDS)-0833, 2021).", "The isomer shift is against CaSnO₃ or SnO₂, from the density at the nucleus by a straight line that is fitted to the measured shifts of 27 sites. How well it ranks similar crystals hasn't been tested.", "Spin–orbit coupling is left out, which can move the gradients at and beside In and Sn. In our tests it moved some heavy elements' by next to nothing, and Bi's in Bi₂Se₃ by over half."], "values": {"sites": {"Sn": {"isomer_shift_mm_per_s": 1.98, "quadrupole_splitting_mm_per_s": -0.63, "Vzz_1e21_V_per_m2": 7.38, "asymmetry": 0.43, "Vzz_axis": "along c"}}}, "structure": {"cell": {"a": 12.248, "b": 7.084, "c": 5.571}, "sites": [["Pd", "4a", 0, 0, 0], ["Pd", "8e", 0.3298, 0, 0], ["In", "4c", 0, 0.3379, 0.25], ["Sn", "8g", 0.1647, 0.8307, 0.25]], "relaxed_in": "r²SCAN", "starting_structure": "a calculated one from the Alexandria database"}, "ground_state": {"method": "r²SCAN", "program": "dft", "energy_above_hull_meV_per_atom": 31, "magnetic_order": "none"}, "notes_on_the_results": {"notes": ["By Löwdin's projections, Sn's valence shell holds 1.48 s and 2.50 p electrons, of which the p orbital along the axis of Vzz holds 0.79 electrons, and the two across it 0.86 each on average. These counts move charge from anions to cations, so they compare only between sites with like neighbours, and to about 0.03 electron. In our tests an imbalance of under 0.2 electron followed the gradient poorly. In a few test crystals an s electron was worth about +3.6 mm/s of shift, and a p electron −0.4."]}, "run_times": {"this_property": ["r²SCAN single point with electric field gradients (12 atoms, 864 k-points): 18 s on 16 vCPUs (AMD EPYC).", "r²SCAN single point with electric field gradients (12 atoms, 360 k-points): 33 s on 4 vCPUs (AMD EPYC).", "r²SCAN single point (12 atoms, 360 k-points): 46 s on 4 vCPUs (AMD EPYC).", "Together these used 10 vCPU-minutes."]}}